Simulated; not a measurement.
{"material": "amorphous SiO₂/largely crystalline HfO₂ with an oxide layer of 75% Sr and 25% Zr", "family": "dipole layers between amorphous silica and largely crystalline hafnia", "design": {"dopant": "Sr", "codopant": "Zr", "share": 25}, "added_cations_1e14_per_cm2": {"Sr": 5.44, "Zr": 1.81}, "method": "Learned potentials made this structure. NEP89 quenched the two films, and PET-MAD relaxed them, and then, with every mass set to 25 u, melted the middle of the stack at 5000 K, held it at 3200 K for 4.5 ps, cooled it to 1400 K in 9 ps and then to 100 K, and relaxed it. r²SCAN at 500 eV (PAW, Γ point, dipole correction) then relaxed it for up to 12 steps, towards 0.12 eV/Å. Atoms tagged 0 stayed where the potentials put them, and those tagged 2 moved as one body. The undoped stacks' and crystalline oxides' values were calculated beforehand in the DFT code, with the same PAW files. A threshold shift is the vacuum step of a blank, which is the same stack with a layer of HfO₂, less this stack's.", "check_against_measurements": "This method missed its check: for six elements, differences between mean shifts were 0.32 V off, where 0.25 was allowed and predicting no change gives 0.44. That supports a large change's direction, and not its size. The other quantities are unchecked. Measured with Sr alone, in other stacks: the most negative of five caps of unknown dose (Kirsch et al., Applied Physics Letters, 2008), whose shifts were 0.25 to 0.6 V in size (Sivasubramani et al., VLSI Symposium 2007). No measured shift was compared for Zr.", "limits": "There is no silicon channel, gate metal or fixed charge, and the layer was put at the interface by hand. The potentials have no explicit long-range electrostatics. PET-MAD's energies favour large dipoles more than r²SCAN's do, so it probably exaggerates differences between layers. The slab's free faces can set its gap. The melt's height is fixed by an assumed volume for each oxide, which the added thickness mostly repeats.", "note": "This is one small glass. Its step scatters from glass to glass by 0.6 to 1.2 V, depending on the layer, so only the mean of many is a prediction. A state's shares are as the DFT code divides it among the atoms, and another division would give other shares.", "zero_of_the_shifts": "The blank only adds HfO₂ to HfO₂, which should shift nothing, yet its vacuum step lies 0.26 ± 0.05 V from that of the stack with no layer, for an unknown cause. So the zero of these shifts is unsure by about that much, and those from the blank were mostly more negative than the measured ones.", "threshold_shift_of_all_cells_V": {"mean": -1.057, "standard_error": 0.075, "cells": 128, "mean_from_the_stack_with_no_layer": -0.793}, "r2SCAN": {"vacuum_step_hafnia_less_silica_eV": 0.742, "slab_gap_eV": 3.474, "highest_filled_state_shares": {"O": 0.95, "Si": 0.0, "Hf": 0.05, "Sr": 0.0, "Zr": 0.0}, "lowest_empty_state_shares": {"O": 0.73, "Si": 0.24, "Hf": 0.0, "Sr": 0.03, "Zr": 0.0}, "threshold_shift_V": -2.638, "largest_force_left_eV_per_angstrom": 0.072, "dopants": {"Sr": {"effective_coordination_number": 5.14, "oxygen_bond_angstrom": 2.522, "share_of_its_oxygens_on_Si": 0.48, "share_of_its_oxygens_on_Hf": 0.76}, "Zr": {"effective_coordination_number": 5.64, "oxygen_bond_angstrom": 2.087, "share_of_its_oxygens_on_Si": 0.4, "share_of_its_oxygens_on_Hf": 0.7}}, "Si_O_Si_bridges": 41, "oxygens_on_one_Si": 14, "O_O_bonds": 0}, "structure_from_the_learned_potentials": {"cell_angstrom": [10.5, 10.5, 29.0], "elements": "O O O O Si Si O Si Si Si Si O O Si O O O O Si O O O Si O O O Si Si O Si Si Si Si O O O O Si O O O Si O Si O O O O Si O O O O O O Si Si O Si O O O O O Si O O O O Si O O Hf O O O O O O O O O O O O O O Hf O Hf O Hf O O Hf O O O O O Hf Hf O Hf O O O O O Hf O Hf Hf Hf O Hf O Hf O Hf O O O O O O Hf Hf Hf O Hf O O O Hf Hf Hf O O O O Hf Hf O O Sr Sr O O O Zr O O Zr Sr Sr Sr O O Sr O O", "tags": "111001101011111101001001001001000101011101111011100000110100111010100101112111121122211222112212121121212222222112221212121211122212112121121112111111111111111111", "positions_angstrom": [[3.626, 3.823, 12.695], [9.372, 9.318, 14.354], [1.158, 3.073, 13.058], [1.158, 9.436, 7.196], [10.282, 9.322, 8.002], [6.715, 7.401, 14.688], [3.914, 8.712, 12.275], [3.871, 9.848, 6.51], [10.44, 2.122, 13.49], [7.702, 5.45, 6.462], [4.092, 0.08, 9.353], [3.388, 7.58, 9.999], [1.963, 5.395, 13.847], [9.302, 8.037, 13.342], [5.344, 7.38, 13.792], [9.602, 1.885, 12.08], [6.388, 6.367, 6.262], [1.422, 8.522, 11.59], [8.786, 3.986, 8.855], [4.925, 8.612, 6.34], [10.286, 4.423, 9.233], [4.45, 1.598, 8.832], [5.206, 7.167, 7.023], [9.353, 8.272, 11.707], [5.641, 7.363, 8.588], [8.546, 9.056, 5.422], [2.771, 8.086, 16.884], [4.771, 2.083, 7.318], [7.656, 3.997, 5.727], [1.064, 5.28, 9.736], [1.164, 9.407, 5.584], [3.706, 4.853, 7.918], [9.131, 0.048, 5.825], [4.64, 5.138, 9.308], [3.899, 6.18, 6.983], [8.093, 3.391, 10.205], [9.299, 10.493, 7.455], [8.155, 2.321, 11.492], [7.483, 0.911, 10.929], [6.864, 3.09, 15.853], [9.624, 7.906, 7.542], [0.109, 8.166, 10.709], [2.576, 6.7, 16.081], [6.132, 0.103, 11.338], [0.462, 6.782, 9.922], [0.422, 7.996, 5.176], [2.948, 10.296, 10.459], [5.551, 6.837, 11.218], [4.784, 6.745, 9.796], [3.931, 3.467, 7.086], [6.352, 2.299, 7.186], [4.395, 0.877, 6.275], [0.125, 0.099, 5.118], [2.744, 9.601, 5.325], [7.877, 7.25, 13.581], [2.888, 8.767, 11.045], [9.46, 7.758, 5.906], [1.667, 4.819, 11.157], [7.792, 2.586, 6.532], [8.871, 6.288, 5.686], [0.412, 8.101, 16.229], [5.115, 1.026, 12.15], [10.493, 7.016, 13.628], [8.246, 1.367, 5.543], [5.384, 8.038, 12.336], [8.867, 2.793, 7.744], [0.729, 0.767, 13.957], [2.251, 5.004, 8.617], [7.91, 5.144, 8.067], [2.096, 4.325, 12.662], [3.472, 9.816, 8.098], [10.445, 9.33, 9.588], [3.868, 4.059, 19.483], [9.08, 6.202, 15.907], [1.563, 9.484, 23.879], [7.042, 8.014, 17.748], [3.28, 9.583, 20.325], [0.272, 4.321, 16.132], [8.995, 2.867, 17.651], [6.805, 5.986, 23.881], [2.49, 9.503, 16.09], [5.77, 6.66, 19.537], [1.877, 7.734, 22.062], [9.621, 9.489, 23.829], [9.617, 5.994, 23.836], [9.368, 2.649, 14.596], [0.113, 1.572, 19.11], [5.658, 0.737, 23.45], [4.408, 4.244, 21.869], [8.25, 5.99, 22.36], [8.308, 6.046, 20.289], [5.786, 9.708, 17.237], [4.408, 0.737, 21.864], [7.133, 4.239, 22.066], [8.618, 4.082, 16.096], [7.132, 0.738, 22.065], [4.432, 8.028, 17.352], [4.364, 5.996, 23.827], [6.372, 6.121, 15.611], [3.142, 6.006, 20.164], [5.662, 4.238, 23.453], [5.037, 0.899, 19.847], [7.132, 7.738, 22.068], [8.693, 4.203, 19.474], [1.881, 0.737, 22.062], [9.66, 0.738, 21.875], [9.619, 2.488, 23.83], [6.806, 9.488, 23.882], [1.878, 4.24, 22.056], [2.996, 9.486, 22.346], [4.364, 9.489, 23.819], [8.785, 0.864, 18.987], [4.072, 7.868, 19.668], [0.415, 0.736, 23.456], [9.659, 4.24, 21.876], [5.657, 7.737, 23.454], [6.935, 8.78, 15.511], [0.416, 4.237, 23.457], [0.006, 4.571, 19.024], [0.413, 7.735, 23.46], [9.33, 7.804, 18.622], [1.562, 5.983, 23.88], [8.321, 9.716, 20.185], [1.562, 2.49, 23.873], [2.432, 3.585, 18.307], [5.464, 2.743, 19.037], [0.508, 10.194, 15.68], [2.998, 5.988, 22.348], [8.248, 9.488, 22.358], [4.365, 2.489, 23.818], [0.678, 3.019, 17.686], [6.806, 2.488, 23.877], [3.938, 2.804, 15.71], [4.283, 0.538, 18.038], [8.25, 2.488, 22.356], [7.562, 7.904, 19.707], [2.997, 2.489, 22.344], [5.509, 0.561, 15.75], [8.155, 2.392, 20.2], [9.66, 7.735, 21.876], [3.358, 2.214, 20.269], [5.342, 2.312, 16.908], [6.053, 6.08, 17.621], [4.407, 7.736, 21.866], [5.697, 9.296, 19.533], [3.407, 1.186, 14.13], [0.591, 6.749, 19.826], [2.244, 8.09, 18.441], [5.485, 10.014, 9.935], [1.141, 1.329, 16.623], [8.941, 8.157, 16.732], [9.405, 10.223, 17.035], [4.674, 4.735, 17.637], [0.678, 6.197, 15.302], [4.111, 5.047, 14.977], [5.297, 3.337, 11.202], [7.451, 1.018, 14.399], [6.892, 0.687, 18.111], [7.195, 2.915, 12.599], [1.96, 0.223, 18.77], [7.653, 4.978, 17.872], [6.478, 9.232, 12.188]]}, "structure_after_r2SCAN": {"cell_angstrom": [10.5, 10.5, 29.0], "elements": "O O O O Si Si O Si Si Si Si O O Si O O O O Si O O O Si O O O Si Si O Si Si Si Si O O O O Si O O O Si O Si O O O O Si O O O O O O Si Si O Si O O O O O Si O O O O Si O O Hf O O O O O O O O O O O O O O Hf O Hf O Hf O O Hf O O O O O Hf Hf O Hf O O O O O Hf O Hf Hf Hf O Hf O Hf O Hf O O O O O O Hf Hf Hf O Hf O O O Hf Hf Hf O O O O Hf Hf O O Sr Sr O O O Zr O O Zr Sr Sr Sr O O Sr O O", "tags": "111001101011111101001001001001000101011101111011100000110100111010100101112111121122211222112212121121212222222112221212121211122212112121121112111111111111111111", "positions_angstrom": [[3.847, 3.777, 12.491], [9.588, 9.001, 14.281], [1.485, 2.812, 12.998], [1.158, 9.436, 7.196], [10.282, 9.322, 8.002], [6.893, 7.183, 14.606], [4.001, 8.67, 12.296], [3.871, 9.848, 6.51], [10.716, 1.88, 13.349], [7.702, 5.45, 6.462], [4.16, 0.06, 9.345], [3.433, 7.547, 10.02], [2.197, 5.208, 13.745], [9.458, 7.74, 13.259], [5.481, 7.331, 13.787], [9.851, 1.795, 11.92], [6.388, 6.367, 6.262], [1.487, 8.517, 11.58], [8.786, 3.986, 8.855], [4.925, 8.612, 6.34], [10.278, 4.442, 9.208], [4.45, 1.598, 8.832], [5.206, 7.167, 7.023], [9.431, 8.12, 11.655], [5.641, 7.363, 8.588], [8.546, 9.056, 5.422], [3.131, 7.75, 16.832], [4.771, 2.083, 7.318], [7.656, 3.997, 5.727], [1.086, 5.228, 9.746], [1.164, 9.407, 5.584], [3.706, 4.853, 7.918], [9.131, 0.048, 5.825], [4.669, 5.118, 9.279], [3.899, 6.18, 6.983], [8.146, 3.326, 10.2], [9.299, 10.493, 7.455], [8.349, 2.181, 11.45], [7.669, 0.785, 10.843], [7.217, 2.756, 15.796], [9.624, 7.906, 7.542], [0.196, 8.125, 10.684], [2.832, 6.374, 16.048], [6.276, 0.028, 11.223], [0.581, 6.758, 9.899], [0.422, 7.996, 5.176], [3.055, 10.26, 10.479], [5.608, 6.792, 11.204], [4.816, 6.709, 9.8], [3.931, 3.467, 7.086], [6.352, 2.299, 7.186], [4.395, 0.877, 6.275], [0.125, 0.099, 5.118], [2.744, 9.601, 5.325], [7.995, 7.008, 13.447], [2.966, 8.739, 11.067], [9.46, 7.758, 5.906], [1.668, 4.663, 11.128], [7.792, 2.586, 6.532], [8.871, 6.288, 5.686], [0.692, 7.819, 16.017], [5.241, 0.962, 11.985], [10.615, 6.664, 13.464], [8.246, 1.367, 5.543], [5.475, 7.987, 12.334], [8.867, 2.793, 7.744], [0.922, 0.472, 13.779], [2.251, 5.004, 8.617], [7.91, 5.144, 8.067], [2.292, 4.147, 12.554], [3.472, 9.816, 8.098], [10.484, 9.303, 9.58], [4.255, 3.736, 19.383], [9.338, 5.914, 15.789], [2.055, 9.188, 23.792], [7.409, 7.703, 17.646], [3.747, 9.324, 20.218], [0.598, 4.044, 16.016], [9.375, 2.551, 17.542], [7.298, 5.689, 23.795], [2.812, 9.16, 16.044], [6.184, 6.36, 19.434], [2.37, 7.437, 21.976], [10.113, 9.192, 23.743], [10.109, 5.697, 23.75], [9.665, 2.382, 14.476], [0.526, 1.228, 18.92], [6.15, 0.44, 23.364], [4.9, 3.947, 21.782], [8.742, 5.693, 22.273], [8.757, 5.754, 20.189], [6.134, 9.414, 17.154], [4.9, 0.44, 21.777], [7.625, 3.942, 21.979], [8.955, 3.767, 16.007], [7.624, 0.441, 21.979], [4.788, 7.693, 17.267], [4.856, 5.7, 23.74], [6.564, 5.878, 15.487], [3.577, 5.691, 20.066], [6.154, 3.941, 23.367], [5.418, 0.577, 19.764], [7.624, 7.441, 21.982], [9.077, 3.912, 19.365], [2.373, 0.44, 21.975], [10.152, 0.441, 21.789], [10.112, 2.191, 23.744], [7.298, 9.191, 23.795], [2.37, 3.944, 21.97], [3.488, 9.189, 22.259], [4.857, 9.192, 23.732], [9.17, 0.575, 18.855], [4.484, 7.56, 19.603], [0.907, 0.439, 23.37], [10.151, 3.944, 21.79], [6.149, 7.44, 23.368], [7.223, 8.528, 15.437], [0.908, 3.94, 23.371], [0.387, 4.248, 18.889], [0.905, 7.438, 23.374], [9.722, 7.494, 18.478], [2.054, 5.686, 23.793], [8.758, 9.423, 20.066], [2.054, 2.193, 23.786], [2.831, 3.215, 18.191], [5.859, 2.42, 18.939], [0.827, 9.902, 15.542], [3.49, 5.691, 22.262], [8.74, 9.191, 22.271], [4.857, 2.192, 23.731], [1.068, 2.704, 17.547], [7.298, 2.191, 23.791], [4.28, 2.54, 15.575], [4.662, 0.25, 17.933], [8.742, 2.191, 22.27], [7.985, 7.61, 19.597], [3.489, 2.192, 22.257], [5.799, 0.269, 15.648], [8.603, 2.089, 20.098], [10.152, 7.438, 21.789], [3.784, 1.904, 20.186], [5.653, 2.023, 16.814], [6.416, 5.772, 17.524], [4.899, 7.44, 21.779], [6.109, 8.994, 19.409], [3.684, 0.875, 14.116], [0.986, 6.419, 19.75], [2.612, 7.781, 18.39], [5.594, 9.982, 9.813], [1.541, 1.035, 16.414], [9.252, 7.873, 16.607], [9.781, 9.936, 16.897], [5.064, 4.395, 17.543], [0.92, 5.93, 15.176], [4.338, 4.776, 14.914], [5.555, 3.249, 11.142], [7.791, 0.692, 14.382], [7.294, 0.369, 17.958], [7.41, 2.695, 12.605], [2.354, -0.138, 18.626], [8.015, 4.673, 17.771], [6.574, 9.164, 12.107]]}, "run_times": ["melt and quench of 2 cells with the learned potential PET-MAD, 64 runs (162 atoms): 3,407 to 6,170 s each on 4 vCPUs (AMD EPYC).", "r²SCAN relaxation, 128 runs (162 atoms): 111 to 1,262 s each on 16 vCPUs (AMD EPYC, Intel Xeon).", "HSE06 single point, 4 runs (162 atoms): 439 to 702 s each on 16 vCPUs (AMD EPYC)."]}